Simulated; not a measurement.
{"material": "amorphous SiO₂/largely crystalline HfO₂ with an oxide layer of 50% Mo and 50% P", "family": "dipole layers between amorphous silica and largely crystalline hafnia", "design": {"dopant": "Mo", "codopant": "P", "share": 50}, "added_cations_1e14_per_cm2": {"Mo": 3.63, "P": 3.63}, "method": "Learned potentials made this structure. NEP89 quenched the two films, and PET-MAD relaxed them, and then, with every mass set to 25 u, melted the middle of the stack at 5000 K, held it at 3200 K for 4.5 ps, cooled it to 1400 K in 9 ps and then to 100 K, and relaxed it. r²SCAN at 500 eV (PAW, Γ point, dipole correction) then relaxed it for up to 12 steps, towards 0.12 eV/Å. Atoms tagged 0 stayed where the potentials put them, and those tagged 2 moved as one body. The undoped stacks' and crystalline oxides' values were calculated beforehand in the DFT code, with the same PAW files. A threshold shift is the vacuum step of a blank, which is the same stack with a layer of HfO₂, less this stack's. In trials with P alone, no chain of bonds joined the silica to the hafnia in 3 of 16 cells. The shift of such a cell is that of two separate faces with the oxide between them, and not of a bonded gate stack.", "check_against_measurements": "This method missed its check: for six elements, differences between mean shifts were 0.32 V off, where 0.25 was allowed and predicting no change gives 0.44. That supports a large change's direction, and not its size. The other quantities are unchecked. No measured shift was compared for Mo. No measured shift was compared for P.", "limits": "There is no silicon channel, gate metal or fixed charge, and the layer was put at the interface by hand. The potentials have no explicit long-range electrostatics. PET-MAD's energies favour large dipoles more than r²SCAN's do, so it probably exaggerates differences between layers. The slab's free faces can set its gap. The melt's height is fixed by an assumed volume for each oxide, which the added thickness mostly repeats.", "note": "This is one small glass. Its step scatters from glass to glass by 0.6 to 1.2 V, depending on the layer, so only the mean of many is a prediction. A state's shares are as the DFT code divides it among the atoms, and another division would give other shares.", "zero_of_the_shifts": "The blank only adds HfO₂ to HfO₂, which should shift nothing, yet its vacuum step lies 0.26 ± 0.05 V from that of the stack with no layer, for an unknown cause. So the zero of these shifts is unsure by about that much, and those from the blank were mostly more negative than the measured ones.", "threshold_shift_of_all_cells_V": {"mean": -0.335, "standard_error": 0.084, "cells": 124, "mean_from_the_stack_with_no_layer": -0.061}, "r2SCAN": {"vacuum_step_hafnia_less_silica_eV": -1.698, "slab_gap_eV": 2.588, "highest_filled_state_shares": {"Si": 0.0, "O": 0.95, "Hf": 0.04, "P": 0.0, "Mo": 0.01}, "lowest_empty_state_shares": {"Si": 0.0, "O": 0.37, "Hf": 0.04, "P": 0.01, "Mo": 0.58}, "threshold_shift_V": 0.737, "largest_force_left_eV_per_angstrom": 0.088, "dopants": {"Mo": {"effective_coordination_number": 4.37, "oxygen_bond_angstrom": 1.811, "share_of_its_oxygens_on_Si": 0.11, "share_of_its_oxygens_on_Hf": 0.63}, "P": {"effective_coordination_number": 3.89, "oxygen_bond_angstrom": 1.536, "share_of_its_oxygens_on_Si": 0.07, "share_of_its_oxygens_on_Hf": 0.67}}, "Si_O_Si_bridges": 46, "oxygens_on_one_Si": 4, "O_O_bonds": 0}, "structure_from_the_learned_potentials": {"cell_angstrom": [10.5, 10.5, 31.0], "elements": "Si O Si O O Si Si O Si O O O O Si O Si O O O O Si O Si O O Si Si Si O O O O Si O O Si O O O Si O O O Si O Si O O O O O O O Si Si O O O O O O O Si Si Si O Si O O Si O O Hf Hf Hf Hf Hf O O O Hf Hf O Hf Hf O O O O O O Hf O O O O O O Hf Hf O Hf O O O O O O Hf O O O Hf O Hf O Hf Hf O O O O O Hf O Hf O O O O O Hf Hf O Hf Hf O O O O O O O O P O O O P P O Mo O O Mo O O O O O O O P O O O O O Mo O O Mo O O", "tags": "111100101001000000000101111000010101001010100010101100110001111111110011222122222111221121121212111112121112121222121121221212121221122121112122111111111111111111111111111111", "positions_angstrom": [[7.15, 4.758, 9.38], [4.921, 2.408, 12.094], [0.924, 1.842, 11.338], [9.958, 10.37, 15.232], [0.617, 8.298, 5.98], [5.634, 7.336, 8.661], [5.297, 3.976, 11.828], [6.863, 6.361, 9.11], [9.323, 10.401, 11.553], [8.092, 10.269, 8.056], [0.619, 5.64, 6.116], [4.923, 8.175, 9.865], [3.835, 1.949, 5.49], [0.667, 4.243, 6.946], [4.625, 6.351, 7.835], [8.202, 0.136, 6.462], [4.425, 3.103, 7.731], [7.179, 9.641, 5.65], [0.771, 4.534, 8.544], [8.822, 2.155, 8.691], [4.677, 1.736, 8.57], [5.92, 4.173, 10.31], [8.435, 2.931, 7.324], [2.382, 9.194, 10.024], [6.284, 4.342, 13.062], [3.018, 6.136, 11.657], [3.84, 1.395, 11.44], [1.352, 7.004, 6.576], [7.817, 1.752, 6.339], [5.42, 7.312, 5.488], [9.778, 3.491, 6.624], [10.247, 9.474, 10.55], [3.579, 0.453, 6.133], [8.427, 3.072, 12.695], [2.006, 3.444, 6.513], [3.778, 8.866, 10.804], [9.753, 10.49, 5.982], [1.272, 7.04, 8.21], [3.518, 7.672, 11.873], [5.799, 8.831, 6.055], [4.212, 10.292, 11.509], [2.869, 7.014, 6.028], [2.381, 1.783, 12.044], [7.788, 0.97, 9.105], [6.238, 1.427, 8.894], [0.658, 9.84, 6.478], [8.448, 4.454, 10.315], [2.009, 0.063, 5.923], [0.116, 6.332, 10.43], [0.725, 9.852, 8.087], [8.118, 0.525, 10.633], [9.546, 0.656, 17.43], [3.978, 0.544, 7.711], [3.627, 3.347, 6.336], [0.168, 6.297, 12.048], [1.124, 1.09, 9.908], [5.976, 8.555, 7.648], [4.214, 4.76, 5.737], [7.401, 4.099, 7.847], [1.672, 6.038, 12.553], [9.944, 7.608, 12.616], [3.818, 1.846, 9.898], [9.273, 3.937, 11.628], [1.208, 5.893, 9.331], [7.33, 3.417, 13.869], [4.078, 5.005, 12.038], [1.014, 9.988, 9.647], [9.665, 5.175, 12.573], [4.566, 9.791, 5.572], [4.319, 6.324, 6.232], [0.183, 3.269, 11.145], [2.627, 5.816, 10.099], [6.889, 4.397, 23.98], [9.476, 2.644, 25.078], [4.226, 9.646, 25.071], [4.722, 4.287, 18.867], [9.478, 9.644, 25.076], [8.329, 0.898, 25.504], [5.48, 6.145, 23.495], [2.758, 6.146, 23.691], [1.642, 4.397, 23.982], [5.202, 6.137, 21.443], [4.155, 4.504, 21.052], [0.164, 2.798, 21.241], [9.475, 6.143, 25.078], [5.52, 4.4, 25.455], [6.207, 7.064, 15.389], [1.367, 4.394, 21.859], [0.27, 7.899, 25.444], [6.558, 7.957, 21.671], [7.364, 2.396, 17.05], [1.642, 7.897, 23.974], [9.654, 1.021, 21.601], [8.328, 4.397, 25.506], [3.889, 7.692, 21.578], [0.269, 4.392, 25.452], [9.984, 8.56, 19.515], [6.301, 3.162, 19.744], [1.285, 8.15, 18.66], [2.661, 1.023, 19.963], [1.547, 0.884, 21.832], [6.891, 7.892, 23.976], [5.396, 8.976, 19.53], [2.755, 2.649, 23.694], [6.726, 1.103, 21.728], [3.944, 2.554, 19.57], [1.207, 1.352, 16.277], [0.231, 2.639, 23.496], [5.143, 2.696, 21.323], [8.01, 6.143, 23.684], [8.596, 9.583, 21.177], [5.476, 2.655, 23.495], [6.892, 0.897, 23.976], [2.755, 9.648, 23.683], [0.245, 9.669, 21.349], [5.518, 0.898, 25.443], [8.185, 1.155, 15.728], [4.911, 9.295, 21.516], [8.329, 7.89, 25.504], [10.349, 4.541, 19.455], [8.005, 2.649, 23.69], [3.079, 7.901, 25.501], [0.908, 8.384, 14.573], [4.226, 2.648, 25.081], [0.88, 7.844, 21.903], [1.64, 0.897, 23.977], [4.218, 0.734, 21.353], [3.079, 0.895, 25.502], [8.686, 6.44, 20.474], [0.228, 9.648, 23.491], [5.52, 7.897, 25.447], [7.959, 8.167, 19.872], [7.904, 4.506, 20.109], [3.078, 4.4, 25.512], [4.227, 6.147, 25.08], [0.157, 5.944, 21.336], [5.478, 9.643, 23.488], [1.18, 2.242, 19.622], [7.996, 4.648, 17.89], [6.629, 4.46, 21.868], [0.235, 6.142, 23.497], [2.831, 4.785, 18.233], [0.269, 0.892, 25.45], [8.002, 9.644, 23.694], [7.168, 3.912, 16.846], [1.58, 3.253, 14.597], [0.643, 3.716, 16.912], [3.784, 0.047, 18.416], [0.671, 2.774, 15.621], [4.41, 9.17, 18.322], [0.679, 6.482, 17.307], [8.086, 0.883, 20.524], [1.39, 6.404, 19.706], [10.358, 0.981, 12.187], [1.052, 5.016, 18.195], [6.001, 5.8, 19.618], [3.355, 8.067, 18.318], [9.705, 2.501, 15.291], [7.543, 10.473, 19.148], [8.745, 2.468, 19.928], [8.766, 9.735, 12.923], [5.663, 4.213, 17.073], [0.207, 0.168, 16.597], [7.603, 7.78, 17.883], [1.005, 9.508, 17.106], [9.292, 4.302, 21.636], [8.785, 7.81, 15.362], [7.541, 4.272, 15.347], [9.799, 8.613, 14.154], [7.237, 9.883, 15.547], [6.988, 1.944, 14.388], [6.914, 8.276, 16.3], [1.761, 9.655, 19.941], [5.286, 9.021, 17.063]]}, "structure_after_r2SCAN": {"cell_angstrom": [10.5, 10.5, 31.0], "elements": "Si O Si O O Si Si O Si O O O O Si O Si O O O O Si O Si O O Si Si Si O O O O Si O O Si O O O Si O O O Si O Si O O O O O O O Si Si O O O O O O O Si Si Si O Si O O Si O O Hf Hf Hf Hf Hf O O O Hf Hf O Hf Hf O O O O O O Hf O O O O O O Hf Hf O Hf O O O O O O Hf O O O Hf O Hf O Hf Hf O O O O O Hf O Hf O O O O O Hf Hf O Hf Hf O O O O O O O O P O O O P P O Mo O O Mo O O O O O O O P O O O O O Mo O O Mo O O", "tags": "111100101001000000000101111000010101001010100010101100110001111111110011222122222111221121121212111112121112121222121121221212121221122121112122111111111111111111111111111111", "positions_angstrom": [[7.132, 4.758, 9.365], [4.902, 2.415, 12.069], [0.918, 1.807, 11.35], [9.804, 10.275, 15.133], [0.617, 8.298, 5.98], [5.634, 7.336, 8.661], [5.26, 3.981, 11.776], [6.863, 6.361, 9.11], [9.314, 10.374, 11.53], [8.092, 10.269, 8.056], [0.619, 5.64, 6.116], [4.919, 8.166, 9.867], [3.835, 1.949, 5.49], [0.667, 4.243, 6.946], [4.625, 6.351, 7.835], [8.202, 0.136, 6.462], [4.425, 3.103, 7.731], [7.179, 9.641, 5.65], [0.771, 4.534, 8.544], [8.822, 2.155, 8.691], [4.677, 1.736, 8.57], [5.877, 4.177, 10.262], [8.435, 2.931, 7.324], [2.37, 9.16, 10.034], [6.286, 4.346, 12.971], [2.993, 6.147, 11.662], [3.831, 1.384, 11.428], [1.352, 7.004, 6.576], [7.817, 1.752, 6.339], [5.42, 7.312, 5.488], [9.778, 3.491, 6.624], [10.241, 9.443, 10.542], [3.579, 0.453, 6.133], [8.382, 2.996, 12.604], [2.006, 3.444, 6.513], [3.774, 8.854, 10.804], [9.753, 10.49, 5.982], [1.272, 7.04, 8.21], [3.521, 7.669, 11.886], [5.799, 8.831, 6.055], [4.208, 10.284, 11.495], [2.869, 7.014, 6.028], [2.377, 1.754, 12.046], [7.788, 0.97, 9.105], [6.238, 1.427, 8.894], [0.658, 9.84, 6.478], [8.425, 4.448, 10.301], [2.009, 0.063, 5.923], [0.087, 6.294, 10.415], [0.725, 9.852, 8.087], [8.118, 0.522, 10.626], [9.416, 0.638, 17.305], [3.978, 0.544, 7.711], [3.627, 3.347, 6.336], [0.124, 6.244, 12.028], [1.12, 1.056, 9.923], [5.976, 8.555, 7.648], [4.214, 4.76, 5.737], [7.401, 4.099, 7.847], [1.635, 6.07, 12.548], [9.805, 7.516, 12.559], [3.803, 1.839, 9.89], [9.254, 3.883, 11.584], [1.198, 5.891, 9.323], [7.274, 3.348, 13.757], [4.04, 4.998, 12.034], [1.011, 9.962, 9.645], [9.68, 5.08, 12.569], [4.566, 9.791, 5.572], [4.319, 6.324, 6.232], [0.161, 3.215, 11.104], [2.609, 5.832, 10.107], [6.709, 4.224, 23.76], [9.297, 2.471, 24.858], [4.046, 9.474, 24.851], [4.528, 4.126, 18.666], [9.299, 9.471, 24.856], [8.15, 0.725, 25.284], [5.3, 5.972, 23.275], [2.578, 5.973, 23.471], [1.463, 4.224, 23.762], [5.001, 5.97, 21.234], [3.972, 4.33, 20.864], [-0.01, 2.616, 21.013], [9.296, 5.97, 24.858], [5.34, 4.227, 25.235], [6.064, 6.94, 15.114], [1.189, 4.214, 21.631], [0.09, 7.726, 25.224], [6.393, 7.779, 21.452], [7.174, 2.254, 16.902], [1.463, 7.724, 23.754], [9.465, 0.847, 21.424], [8.148, 4.224, 25.286], [3.722, 7.551, 21.393], [0.089, 4.22, 25.232], [9.802, 8.426, 19.271], [6.098, 3.006, 19.536], [1.111, 8.016, 18.431], [2.482, 0.834, 19.741], [1.371, 0.726, 21.614], [6.712, 7.719, 23.756], [5.228, 8.765, 19.304], [2.576, 2.476, 23.474], [6.541, 0.918, 21.499], [3.734, 2.397, 19.377], [1.048, 1.32, 16.07], [0.051, 2.466, 23.276], [4.95, 2.513, 21.104], [7.83, 5.97, 23.464], [8.413, 9.4, 20.987], [5.297, 2.482, 23.275], [6.713, 0.724, 23.756], [2.576, 9.475, 23.463], [0.063, 9.496, 21.132], [5.339, 0.726, 25.223], [8.005, 1.03, 15.577], [4.757, 9.136, 21.29], [8.15, 7.717, 25.284], [10.212, 4.373, 19.223], [7.825, 2.476, 23.47], [2.899, 7.728, 25.281], [0.789, 8.284, 14.522], [4.046, 2.476, 24.861], [0.678, 7.676, 21.688], [1.46, 0.724, 23.757], [4.032, 0.558, 21.142], [2.899, 0.722, 25.282], [8.523, 6.275, 20.243], [0.048, 9.475, 23.271], [5.34, 7.724, 25.227], [7.782, 8.002, 19.651], [7.718, 4.331, 19.925], [2.899, 4.227, 25.292], [4.048, 5.974, 24.86], [-0.018, 5.774, 21.107], [5.299, 9.47, 23.268], [0.967, 2.006, 19.388], [7.836, 4.494, 17.761], [6.449, 4.303, 21.656], [0.055, 5.969, 23.277], [2.647, 4.65, 18.015], [0.09, 0.719, 25.23], [7.822, 9.471, 23.474], [7.01, 3.774, 16.707], [1.326, 3.173, 14.313], [0.466, 3.675, 16.642], [3.635, -0.134, 18.219], [0.472, 2.704, 15.389], [4.25, 8.984, 18.095], [0.511, 6.415, 17.091], [7.926, 0.7, 20.324], [1.216, 6.282, 19.494], [10.356, 0.93, 12.195], [0.88, 4.928, 17.968], [5.784, 5.642, 19.411], [3.177, 7.896, 18.077], [9.505, 2.394, 15.112], [7.375, 10.283, 18.947], [8.558, 2.3, 19.733], [8.713, 9.684, 12.867], [5.509, 4.089, 16.892], [0.066, 0.145, 16.467], [7.378, 7.586, 17.68], [0.896, 9.513, 16.984], [9.127, 4.136, 21.418], [8.645, 7.692, 15.272], [7.453, 4.166, 15.247], [9.686, 8.519, 14.088], [7.067, 9.762, 15.382], [6.868, 1.873, 14.233], [6.761, 8.119, 16.078], [1.61, 9.458, 19.768], [5.112, 8.842, 16.834]]}, "run_times": ["melt and quench of 2 cells with the learned potential PET-MAD, 64 runs (174 atoms): 2,265 to 5,448 s each on 4 vCPUs (AMD EPYC, Intel Xeon).", "r²SCAN relaxation, 127 runs (174 atoms): 117 to 1,138 s each on 16 vCPUs (AMD EPYC, Intel Xeon).", "HSE06 single point, 4 runs (174 atoms): 547 to 857 s each on 16 vCPUs (AMD EPYC)."]}